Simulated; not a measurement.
{"defect": "Al in place of Ga", "place": "0.9 Å into the In₀.₅Ga₀.₅As from interface 1, the upper cation-terminated (001) face of In₀.₅Ga₀.₅As under Al₂O₃", "stack": "Al₂O₃ on cation-terminated In₀.₅Ga₀.₅As(001)", "series": ["Al on the Ga site of In₀.₅Ga₀.₅As in a stack of Al₂O₃ on cation-terminated In₀.₅Ga₀.₅As(001), by its depth at interface 1, the upper cation-terminated (001) face of In₀.₅Ga₀.₅As under Al₂O₃"], "model": "The clean cell has 262 atoms and is 11.8 × 11.7 Å in the plane. It repeats 19 Å of In₀.₅Ga₀.₅As and 13 Å of amorphous Al₂O₃, with no vacuum. The cell is a periodic stack of 19 Å of In₀.₅Ga₀.₅As(001), at its own r²SCAN lattice in the plane, and 13 Å of amorphous Al₂O₃, of about 3.2 g/cm³. The alloy is ordered, with In and Ga in alternate planes that are normal to the interface. The channel's two faces have 19 In–O, 14 Ga–O and 2 Ga–H bonds. The film has just enough oxygen to close every shell. The learned potentials NEP89 and PET-MAD melted the film and cooled it over about 140 ps, with restraints that kept the faces' chosen bonds, the layers and a small dipole, and kept it from crystallising. It was chosen from several such quenches for a clean gap and a weak field in the channel, in r²SCAN. r²SCAN made and undid 12 defects in it, to let it settle, and relaxed its atoms and its period. A real interface has many local structures, and this is only one model. The disorder of so small a cell leaves a built-in field of about 0.5 V/nm in the film, in HSE06, which shifts its levels with depth.", "method": "Plane-wave PAW DFT in our DFT code, with waves that fade out about a cutoff of 510 eV and end at 561, the one k-point (¼, ¼, ¼) and 0.01 eV of Gaussian smearing. The meta-GGA r²SCAN and the screened hybrid HSE06 each relaxed all the atoms, at a fixed lattice. The learned potential PET-MAD, which knows no charge, relaxed 50 starts near this site and proposed 14 forms. Rough neutral single points, and then the relaxed states' orbitals, suggested which charges could be stable with the Fermi level between about -1.6 and 2.5 eV on HSE06's scale below. No charge past ±4 was tried, nor past ±2 in a cell that differs from the clean one only by an O atom or an added H. r²SCAN relaxed the likeliest forms, and some that were built by rule, with the charge +2, +1 or 0. In each charge that it held, it also relaxed any new form among the lowest two that another learned potential found from those forms and 32 or more distortions. That search had two rounds, whose starts and forms are counted together, repeats included. The second had more and other distortions, and handed up to twice as many forms to r²SCAN. HSE06 relaxed the lowest of them and further starts, with the charge +2, +1 or 0. Each charge's lowest state was then solved again, in every functional, with a free spin and a search for lower electronic states. A charge counts only if it stays at the defect. Its periodic images are removed by this study's own solution of Komsa and Pasquarello's model, with a Gaussian charge and a fitted dipole between layers of calculated permittivity, lined up at the far atoms. As a check, HSE06 relaxed each state again in a cell of twice the area, without that search. A layer's band edges are calculated apart, in the same functional on a k-mesh, and lined up by the potential at its inner atoms. They are the bulk material's, and lack a thin layer's confinement, though a monolayer's are those of the lone sheet. A crystal's have r²SCAN's shift from spin–orbit coupling, which nothing else has, and a glass's lie in the tails of its bands. No energy has vibrations or temperature.", "known_errors": "Against 10 measured levels of dangling bonds at Si and SiC under SiO₂, HSE06 was 0.58 eV off on average (28% of the gap). That failed our check, as it did no better between like cases than predicting no change. On Si its +1/0 levels were on average 0.31 eV too low (28%), and its 0/−1 levels 0.13 eV too high (12%). On SiC those of a C adatom over a second-layer C, which may not be the measured centre, were 2.01 eV too high (62%). Against 46 measured levels of main-group defects in bulk crystals, placed in the middle of such stacks' channels, HSE06 gave a value for 43, and was 0.13 eV off on average (7% of the gap). That missed our marks, but beat predicting no change between like cases. Against 24 measured levels of transition metals placed likewise, HSE06 was 0.18 eV off on average (13% of the gap). That passed our check. Against 9 measured levels in insulators, which are less surely assigned, HSE06 gave a value for 7, and was 0.54 eV off on average (8% of the insulator's calculated gap), mostly too low. That missed our marks, but beat predicting no change between like cases. Against 36 measured valence offsets at insulators, HSE06 was 0.73 eV off on average (36% of their size), mostly too low. That missed our marks, but beat predicting no change between like cases. HSE06's isotropic hyperfine couplings were a median of 22% from 9 measured ones. That missed our marks, but beat predicting no change between like cases. This stack's HSE06 barrier for holes from In₀.₅Ga₀.₅As into amorphous Al₂O₃, as a mean over its interfaces, is 0.50 eV (19%) under one laboratory's measurement. This stack's HSE06 barrier for electrons from the valence edge of In₀.₅Ga₀.₅As into amorphous Al₂O₃, as a mean over its interfaces, is 0.08 eV (2%) under the median of 2 laboratories' measurements. A 4×4 k-mesh moved r²SCAN's formation energies of seven defects by up to 0.03 eV (about 1%) in a stack on Si that is 12 Å wide, and a Si vacancy's by 0.18 eV (about 5%) in one of 11 Å. The search for forms had one round unless the method says two, and it can miss a lower one, above all in a glass. After one round, a harder search put some charge over 0.1 eV lower in r²SCAN in 18 of 70 random defects, by 0.55 eV on average (19% of those formation energies) and up to 1.3. After two, a third round did so in 8 of 50 others, by 0.47 eV on average (23% of those formation energies) and up to 1.0. A state with fewer than two unpaired electrons had our DFT code's light search for lower electronic states, and its standard one lowered none of 180 such states. In 139 defects, VASP's r²SCAN levels on the same structures differed by 0.02 eV on average (0.8% of the first layer's HSE06 gap).", "notes": ["In a cell of twice the area, charge 0 relaxed to other bonds, which is part of its change there.", "At a level outside the gap of In₀.₅Ga₀.₅As, one of the two charges would in time give its carrier to those bands. It stays at the defect here, since this thin cell's gap is wider or its own atoms hold it."], "conventions": "Edges, levels and orbitals count from each functional's own valence edge of In₀.₅Ga₀.₅As, where that layer comes nearest to the defect. A formation energy has the Fermi level there, and exchanges atoms with fcc Al and α-Ga. A solid element has its r²SCAN structure, a dense k-mesh, and no spin unless it's Cr, Mn, Fe, Co or Ni. A hybrid's energy for a metal is a doubtful zero, as the program often warned there of an unstable state, and its search lowered Co and Ni by 0.1 to 0.3 eV an atom. Atoms keep their numbers in the clean stack. The near atoms' places count from the defect's centre, with z across the layers. Each is at its periodic image nearest that, so a bond may cross the cell's edge. An IAO charge is an atom's charge in our DFT code's intrinsic atomic orbitals. A distortion includes any shift of whole layers against each other, which so small a cell can exaggerate.", "the_site_in_the_clean_stack_in_HSE06": {"atoms": [{"atom": "Ga104", "bonds_angstrom": ["O 1.895", "O 1.929", "As 2.419", "As 2.471"], "bond_angles_degrees": [83.1, 92.4, 100.3, 107.5, 130.0, 130.8], "iao_charge": 0.61}]}, "band_edges_eV": {"HSE06": {"In₀.₅Ga₀.₅As": {"valence": 0.0, "conduction": 0.52}, "amorphous Al₂O₃": {"valence": -2.37, "conduction": 3.07}}, "HISS": {"In₀.₅Ga₀.₅As": {"valence": 0.0, "conduction": 0.84}, "amorphous Al₂O₃": {"valence": -2.87, "conduction": 3.63}}, "TASK": {"In₀.₅Ga₀.₅As": {"valence": 0.0, "conduction": 0.83}, "amorphous Al₂O₃": {"valence": -1.9, "conduction": 4.22}}, "r²SCAN": {"In₀.₅Ga₀.₅As": {"valence": 0.0, "conduction": 0.19}, "amorphous Al₂O₃": {"conduction": 2.63}}, "G₀W₀ from HSE06, in the bulk crystal, on HSE06's scale, with no like correction to the defect's levels": {"known_error": "G₀W₀'s edges aren't shown to be better than the hybrids'. It has no vertex terms or vibrations, its gap of Si is 1.41 eV, or 26% over the 1.12 measured at room temperature, and a start from r²SCAN made seven crystals' gaps 6 to 15% narrower.", "In₀.₅Ga₀.₅As": {"valence": -0.53, "conduction": 0.14}}}, "lowest held charges as the Fermi level rises through the gap of In₀.₅Ga₀.₅As": {"HSE06": ["0"], "HISS": ["0"], "TASK": ["0"], "r²SCAN": ["0"]}, "charge_states": [{"charge": "+1", "in_HSE06": {"net_spin_moment_mu_B": 1, "atoms": [{"atom": "Al263", "bonds_angstrom": {"O106": 1.817, "O116": 1.838, "O162": 1.847, "As96": 2.489}, "bond_angles_degrees": [83.8, 86.3, 99.1, 102.2, 142.8, 160.2], "iao_charge": 1.1}, {"atom": "As95", "bonds_angstrom": {"Ga86": 2.454, "In87": 2.617, "In101": 2.73}, "bond_angles_degrees": [110.8, 118.0, 118.4], "iao_charge": -0.1, "iao_charge_in_the_clean_stack": -0.19}, {"atom": "In99", "bonds_angstrom": {"O105": 2.108, "O111": 2.176, "As89": 2.524, "As96": 2.738}, "bond_angles_degrees": [84.8, 103.4, 109.5, 113.5, 115.5, 129.5], "iao_charge": 0.82, "iao_charge_in_the_clean_stack": 0.95}, {"atom": "O184", "bonds_angstrom": {"Al202": 1.769, "Al207": 1.771, "Al143": 1.838}, "bond_angles_degrees": [98.2, 121.8, 127.7], "iao_charge": -0.9, "iao_charge_in_the_clean_stack": -0.9}, {"atom": "O112", "bonds_angstrom": {"Al180": 1.713, "Ga100": 1.795}, "bond_angles_degrees": [148.0], "iao_charge_in_the_clean_stack": -0.86}, {"atom": "Al143", "bonds_angstrom": {"O105": 1.719, "O238": 1.809, "O162": 1.821, "O184": 1.838}, "bond_angles_degrees": [88.6, 88.9, 104.6, 108.9, 113.7, 144.4], "iao_charge": 1.34, "iao_charge_in_the_clean_stack": 1.33}, {"atom": "O162", "bonds_angstrom": {"Al143": 1.821, "Al263": 1.847, "Al246": 1.997}, "bond_angles_degrees": [91.8, 128.5, 136.4], "iao_charge_in_the_clean_stack": -0.91}, {"atom": "Al207", "bonds_angstrom": {"O136": 1.721, "O141": 1.741, "O209": 1.756, "O184": 1.771}, "bond_angles_degrees": [89.5, 104.4, 106.6, 106.9, 120.0, 130.5], "iao_charge": 1.35, "iao_charge_in_the_clean_stack": 1.33}], "new_bonds_angstrom": {"As96–Al263": 2.49, "O106–Al263": 1.82, "O116–Al263": 1.84, "Al143–O184": 1.84, "O162–Al263": 1.85}, "broken_bonds_angstrom": {"In99–O184": 3.2, "O112–Al143": 2.83, "O162–Al207": 2.66}, "largest_move_of_a_host_atom_angstrom": {"within 5 Å": 0.82, "beyond": 0.47}, "hirshfeld_spins": {"As95": 0.6}, "hyperfine_couplings_MHz": [{"atom": "As95", "isotope": "As-75", "isotropic": 16.8, "principal_values": [-192.0, -190.5, 432.8]}, {"atom": "As90", "isotope": "As-75", "isotropic": 92.2, "principal_values": [63.1, 66.8, 146.8]}, {"atom": "As77", "isotope": "As-75", "isotropic": 30.3, "principal_values": [18.3, 19.4, 53.3]}, {"atom": "As76", "isotope": "As-75", "isotropic": 3.6, "principal_values": [-9.2, -8.6, 28.4]}], "localised_orbitals": [{"eV": 0.55, "spin": "down", "filling": 0.0, "share_on_the_near_atoms": 0.61, "largest_shares": {"As95": 0.49}}], "included_correction_for_periodic_images_eV": 0.05, "near_atoms_angstrom": {"Al263": [0.54, -0.45, 0.75], "O116": [-0.22, 1.03, 1.53], "O106": [-1.1, -1.18], "As95": [-1.55, 1.54, -1.21], "O162": [2.09, 0.04], "As96": [1.52, -1.94, -0.98], "Al177": [-1.69, 0.11, 2.15], "Al246": [1.15, 1.52, 2.59], "In103": [-2.31, -2.75, 0.25], "Ga86": [0.07, 2.73, -2.62], "In83": [2.92, -0.27, -2.52], "O209": [0.64, 0.3, 3.81], "O235": [-3.12, 1.09, 2.07], "In87": [-2.94, -0.16, -2.62], "Ga88": [0.09, -3.26, -2.55], "In101": [-2.84, 2.94, 0.75], "Al143": [3.67, -0.76, 2.05], "In97": [3.4, 2.88, 0.56], "O184": [2.74, -1.99, 3.05], "O105": [4.36, -1.41, 0.62], "Al207": [1.91, -0.86, 4.13], "In99": [3.54, -3.32, 0.25], "O136": [0.8, -1.79, 5.06], "Al180": [-4.85, 1.6, 2.55], "Ga100": [5.82, -0.29, 0.02], "O141": [3.2, 0.01, 4.92], "O238": [5.0, -0.83, 3.27], "Al202": [3.29, -3.58, 3.6], "O111": [3.51, -4.46, 2.1], "O112": [-5.88, 0.77, 1.46], "As89": [4.86, -4.78, -1.33]}}, "change of HSE06's formation energy in a cell of twice the area, eV": 0.01}, {"charge": "0", "in_HSE06": {"net_spin_moment_mu_B": 0, "atoms": [{"atom": "Al263", "bonds_angstrom": {"O116": 1.718, "O106": 1.814, "As95": 2.465, "As96": 2.493}, "bond_angles_degrees": [95.0, 96.3, 106.4, 113.4, 116.3, 129.1], "iao_charge": 0.9}, {"atom": "As96", "bonds_angstrom": {"Ga88": 2.457, "Al263": 2.493, "In83": 2.617}, "bond_angles_degrees": [93.9, 100.4, 105.4], "iao_charge": -0.31, "iao_charge_in_the_clean_stack": -0.18}, {"atom": "In99", "bonds_angstrom": {"O105": 2.095, "O111": 2.158, "O137": 2.352, "O184": 2.364, "As89": 2.601}, "iao_charge_in_the_clean_stack": 0.95}, {"atom": "O116", "bonds_angstrom": {"Al263": 1.718, "Al246": 1.722}, "bond_angles_degrees": [129.8], "iao_charge": -0.95, "iao_charge_in_the_clean_stack": -0.85}, {"atom": "Al177", "bonds_angstrom": {"O235": 1.758, "O173": 1.769, "O106": 1.787, "O209": 1.829}, "bond_angles_degrees": [87.3, 105.5, 106.5, 111.2, 112.1, 130.2], "iao_charge": 1.34, "iao_charge_in_the_clean_stack": 1.35}, {"atom": "Al130", "bonds_angstrom": {"O139": 1.752, "O229": 1.776, "O167": 1.794, "O182": 1.847}, "bond_angles_degrees": [87.7, 90.8, 101.4, 110.9, 114.5, 143.7], "iao_charge": 1.39, "iao_charge_in_the_clean_stack": 1.35}, {"atom": "O176", "bonds_angstrom": {"Al248": 1.773, "Al252": 1.869, "Al210": 1.94}, "bond_angles_degrees": [93.6, 96.9, 119.2], "iao_charge": -0.9, "iao_charge_in_the_clean_stack": -0.87}, {"atom": "Al207", "bonds_angstrom": {"O162": 1.732, "O184": 1.735, "O141": 1.765, "O136": 1.774}, "bond_angles_degrees": [94.3, 98.9, 104.3, 109.6, 119.9, 131.2], "iao_charge": 1.37, "iao_charge_in_the_clean_stack": 1.33}], "new_bonds_angstrom": {"As95–Al263": 2.47, "As96–Al263": 2.49, "In99–O137": 2.35, "O106–Al263": 1.81, "O116–Al263": 1.72, "Al177–O209": 1.83}, "broken_bonds_angstrom": {"As96–In99": 3.23, "O116–Al177": 3.33, "Al130–O176": 2.57, "Al207–O209": 3.06}, "largest_move_of_a_host_atom_angstrom": {"within 5 Å": 1.34, "beyond": 0.52}, "included_correction_for_periodic_images_eV": -0.03, "near_atoms_angstrom": {"Al263": [0.0, 0.0, 0.0], "O116": [0.87, 1.25, 0.79], "O106": [-1.29, -0.82, 0.97], "As95": [-1.51, 1.52, -1.22], "As96": [1.46, -1.81, -0.89], "Al177": [-1.75, 0.05, 2.46], "Al246": [1.27, 1.43, 2.46], "O209": [-0.17, 0.48, 3.28], "In103": [-2.42, -2.5, 0.27], "O162": [2.53, 0.12, 2.69], "In83": [2.78, -0.21, -2.49], "Ga86": [-0.05, 2.88, -2.65], "Ga88": [0.08, -3.03, -2.52], "O235": [-3.2, 2.22], "In87": [-3.03, 0.02, -2.67], "In101": [-2.87, 2.97, 0.61], "In97": [3.09, 3.02, 0.35], "O173": [-1.97, -1.18, 3.72], "O105": [4.31, -0.98, 0.68], "Al207": [2.38, -1.08, 3.93], "O184": [3.07, -2.35, 2.96], "In99": [3.89, -3.03, 0.85], "O136": [0.96, -1.7, 4.79], "O141": [3.35, -0.31, 5.18], "O111": [3.6, -4.7, 2.19], "O229": [-2.07, -3.8, 4.78], "O167": [-2.65, 4.92, 3.35], "As89": [4.69, -4.48, -1.15], "Al248": [-4.57, -4.29, 2.12], "O182": [-0.29, 5.61, 3.95], "O137": [-5.87, -3.12, 1.92], "Al210": [-4.56, 4.89, 2.98], "Al130": [-1.98, -5.53, 4.4], "O176": [-4.41, -5.06, 3.7], "O139": [-2.31, 5.25, 5.83], "Al252": [5.96, -5.15, 4.84]}}, "change of HSE06's formation energy in a cell of twice the area, eV": 0.09, "higher_forms_without_the_electronic_search": {"r²SCAN": [{"eV_higher": 0.21, "net_spin_moment_mu_B": 0, "new_bonds_angstrom": {"As95–Al263": 2.43, "As96–Al263": 2.5, "O106–Al263": 1.78, "O116–Al263": 1.8}}, {"eV_higher": 0.66, "net_spin_moment_mu_B": 0, "new_bonds_angstrom": {"As95–Al263": 2.66, "As96–Al263": 2.58, "O106–Al263": 1.84, "O116–Al263": 1.88, "Al143–O184": 1.86, "O162–Al263": 1.94}, "broken_bonds_angstrom": {"In99–O184": 3.21, "O112–Al143": 2.73, "O162–Al207": 2.91}}]}}], "charges_tried_and_not_held": {"HSE06": {"+2": "the charge or a change of bonds went elsewhere in the stack"}, "r²SCAN": {"+2": "a hole lay in the stack's own filled states, wholly or in part"}}, "agreement_of_the_functionals": {"formation_energies_of_one_sign": "2 of 2"}, "run_times": ["r²SCAN relaxation in our DFT code (262 atoms): 176 s on 16 vCPUs (AMD EPYC).", "search of the defect's forms with the learned potential PET-MAD, 2 runs (262 atoms): 233 to 301 s each on 16 vCPUs (AMD EPYC, Intel Xeon).", "r²SCAN single point with a search for lower states in our DFT code (262 atoms): 114 s on 32 vCPUs (AMD EPYC).", "r²SCAN rough single points on the proposed forms in our DFT code, 4 runs (262 atoms): 156 to 242 s each on 16 vCPUs (AMD EPYC 9755, Intel Xeon 6975P-C).", "r²SCAN relaxation in our DFT code, 16 runs (262 atoms): 13 to 26 s each on one H100.", "relaxations with a learned potential, and not DFT, 4 runs (262 atoms): 10 to 15 s each on one shared H100.", "r²SCAN single point with a search for lower states in our DFT code, 2 runs (262 atoms): 15 to 18 s each on one H100.", "HSE06 relaxation in our DFT code (262 atoms): 330 s on 32 vCPUs (AMD EPYC).", "HSE06 single point with a search for lower states in our DFT code (262 atoms): 55 s on one H200.", "HSE06 relaxation in our DFT code, 5 runs (262 to 524 atoms): 23 to 149 s each on one H100.", "HSE06 single point with a search for lower states in our DFT code, 3 runs (262 atoms): 54 to 68 s each on one H100.", "HISS single point with a search for lower states in our DFT code, 3 runs (262 atoms): 68 to 74 s each on one H100.", "TASK single point with a search for lower states in our DFT code, 2 runs (262 atoms): 16 to 18 s each on one H100.", "TASK single point with a search for lower states in our DFT code (262 atoms): 143 s on 32 vCPUs (AMD EPYC).", "HSE06 relaxation in our DFT code (524 atoms): 81 s on one H200."]}